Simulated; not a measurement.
{"formula": "Ta2RhSi2", "space_group": "C2/m", "property": "relaxed structure and formation energy", "method": {"name": "r²SCAN", "program": "dft", "known_error": "On alloys and other crystals with few anions or none in our tests, it missed measured formation enthalpies by 0.05 eV per atom and volumes by 1.5% on average. Its competing phases and elements may have used any of our builds. Put on one zero, their energies agreed within 0.13 meV per atom in nine of ten, but about one magnetic run in fifty ended in another state."}, "notes": ["A learned potential took the relaxation's first steps, and DFT finished it. No distortion of lower symmetry was looked for, except any that an order of spins or orbitals brings, so the crystal may be unstable against one.", "The values with spin–orbit coupling rest on a further run, with no atom moved. All the others leave it out.", "The hull is built from a list of measured and predicted phases of these elements, in the same method. Most of those were relaxed by a learned potential and then loosely by DFT, which in a few left the potential's cell as it was.", "In our tests the cohesive energies of 22 transition metals missed by 0.4 eV per atom on average, and a compound carries its elements' errors in proportion.", "The states at the Fermi level are averaged over about 0.1 eV.", "A label such as Ta1 counts that element's sites, in the structure's order.", "The formation energy is relative to bcc Ta, fcc Rh and diamond Si.", "Our list of phases has no other structure of this formula, so none was compared."], "values": {"formation_energy_eV_per_atom": -0.678, "energy_above_hull_meV_per_atom": 88, "cohesive_energy_eV_per_atom": 6.82, "band_gap_eV": 0.0, "states_at_fermi_level_per_eV_per_atom": 0.31, "unenhanced_sommerfeld_coefficient_mJ_per_K2_per_mol_of_atoms": 0.73, "density_g_per_cm3": 11.6, "volume_Å3_per_atom": 14.92, "magnetic_order": "none", "formation_energy_with_spin_orbit_eV_per_atom": -0.677, "band_gap_with_spin_orbit_eV": 0.0, "states_at_fermi_level_with_spin_orbit_per_eV_per_atom": 0.31, "dimensions_of_bonding": 3, "is_polar": false, "nearest_neighbours_Å": {"Rh–Si": 2.31, "Ta–Si": 2.61}, "neighbours": {"Ta1": "6 Si (2 at 2.61, 2 at 2.65 and 2 at 2.78 Å), 4 Rh (3 at 2.87 and 1 at 3.10 Å) and 5 Ta at 3.16 to 3.55 Å [1 more Si at 3.51 Å]", "Ta2": "6 Si at 2.62 to 2.92 Å, 2 Rh at 2.96 Å and 7 Ta at 3.16 to 3.55 Å", "Rh": "4 Si (2 at 2.31 and 2 at 2.36 Å), 6 Ta (3 at 2.87, 2 at 2.96 and 1 at 3.10 Å) and 2 Rh at 2.95 Å", "Si1": "3 Rh (2 at 2.31 and 1 at 2.36 Å), 1 Si at 2.33 Å and 5 Ta (2 at 2.65, 1 at 2.68 and 2 at 2.78 Å)", "Si2": "1 Rh at 2.36 Å, 1 Si at 2.37 Å and 7 Ta at 2.61 to 2.92 Å"}, "lowest_mixture_of_other_formulas": [{"formula": "TaRhSi", "space_group": "Pnma", "share_of_atoms": 0.6, "formation_energy_eV_per_atom": -0.89, "structure_is_from": "the Materials Project"}, {"formula": "Ta5Si3", "space_group": "I4/mcm", "share_of_atoms": 0.229, "formation_energy_eV_per_atom": -0.669, "structure_is_from": "the Materials Project"}, {"formula": "TaSi2", "space_group": "P6_422", "share_of_atoms": 0.171, "formation_energy_eV_per_atom": -0.46, "structure_is_from": "the Materials Project"}], "energy_above_that_mixture_meV_per_atom": 88}, "structure": {"cell": {"a": 10.006, "b": 3.733, "c": 9.144, "beta": 119.12}, "sites": [["Ta", "4i", 0.0245, 0, 0.1859], ["Ta", "4i", 0.1917, 0, 0.6], ["Rh", "4i", 0.2887, 0, 0.1396], ["Si", "4i", 0.3666, 0, 0.9337], ["Si", "4i", 0.4733, 0, 0.613]], "relaxed_in": "r²SCAN", "before_relaxation": {"source": "a calculated one from the Alexandria database", "space_group": "C2/m", "cell": {"a": 10.056, "b": 3.772, "c": 9.172, "beta": 119.05}, "sites": [["Ta", "4i", 0.024, 0, 0.186], ["Ta", "4i", 0.1916, 0, 0.5992], ["Rh", "4i", 0.2887, 0, 0.1397], ["Si", "4i", 0.3666, 0, 0.9324], ["Si", "4i", 0.4721, 0, 0.6124]]}}, "notes_on_the_results": {"notes": ["No lower state came from starting with parallel or opposed spins."]}, "run_times": {"relaxation_and_ground_state": ["The learned potential PET-MAD, first guess at the structure, which DFT may not use (10 atoms): 13 s on 4 vCPUs (AMD EPYC).", "r²SCAN single point, 3 runs (10 atoms): from 8 s (240 k-points, light settings) to 18 s (72 k-points, spin-polarised) on 4 vCPUs (Intel Xeon), summing to 41 s.", "r²SCAN single point, 9 runs: from 6 s (10 atoms, 240 k-points, spin-polarised, light settings) to 26 s (20 atoms, 120 k-points, spin-polarised, light settings) on 16 vCPUs, summing to 1.8 min.", "r²SCAN relaxation (10 atoms, 280 k-points, 6 steps): 12 s on 16 vCPUs (AMD EPYC).", "r²SCAN single point with band energies (10 atoms, 384 k-points, bands at 432 k-points): 9 s on 16 vCPUs (AMD EPYC).", "r²SCAN single point with density of states (10 atoms, 144 k-points, 1,152-point k-mesh for the density of states): 7 s on 16 vCPUs (AMD EPYC).", "r²SCAN+SOC single point with density of states (10 atoms, 144 k-points, 1,152-point k-mesh for the density of states): 31 s on 16 vCPUs (Intel Xeon).", "Together these used 49 vCPU-minutes."]}}